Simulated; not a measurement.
{"formula": "La2SiO4Se", "space_group": "Pbcm", "property": "point defect", "of": {"defect": "La vacancy", "site": ["La", "4c", 0.1067, 0.25, 0]}, "method": {"name": "r²SCAN supercell at one k-point, searched from several starting structures in PBEsol, corrected for its size, and set against HSE06's band edges", "program": "VASP 6.6.1, with our DFT code for the band edges and the permittivity, and pydefect 0.10.1 for the correction"}, "notes": ["Only the nearest neighbours are listed, so longer bonds may be left out.", "The remaining notes are on the crystal's structure and ground state.", "The gap in r²SCAN is typically 20 to 30% too narrow, by our tests."], "caution": "Some of these results are doubtful; see the notes after them.", "values": {"stable_charges": null, "transition_levels": null, "formation_energy_with_fermi_level_at_valence_band_top_eV": null, "formation_energy_with_fermi_level_in_mid_gap_eV": null}, "structure": {"cell": {"a": 6.303, "b": 7.346, "c": 11.221}, "sites": [["La", "4c", 0.1067, 0.25, 0], ["La", "4d", 0.3754, 0.5381, 0.25], ["Si", "4c", 0.6114, 0.25, 0], ["O", "8e", 0.2341, 0.5789, 0.0325], ["O", "8e", 0.4529, 0.2313, 0.6154], ["Se", "4d", 0.0803, 0.8989, 0.25]], "relaxed_in": "r²SCAN", "starting_structure": "a calculated one from the Materials Project"}, "ground_state": {"method": "r²SCAN", "program": "our DFT code", "energy_above_hull_meV_per_atom": 0, "magnetic_order": "none"}, "notes_on_the_results": {"notes": ["Charges from +1 to −3 were calculated, in a supercell of 64 atoms whose images lie 9.7 Å apart. There, at one mean-value k-point, away from Γ, VASP relaxed 35 defect structures with PBEsol, and then, with r²SCAN, the best at each charge that the defect held. A relaxation stops, often at its first step in the second functional, once it is predicted to gain under 4 meV more in the first or 8 meV in the second, and that gain is counted. One that runs out of steps may have up to 50 meV left. The size correction (after Kumagai and Oba) uses a static permittivity of 16 to 32 by axis. Of two sites it is on the one that is lowest at a charge of −3, by 0.08 eV in PBEsol. Its other charges were started only there, and on another site its levels may differ.", "The band edges are HSE06's, by our DFT code, 3.8 eV apart. Aligned by the mean electrostatic potential, HSE06's valence-band top lies 0.29 eV below r²SCAN's, and its conduction-band bottom 0.53 eV above r²SCAN's, whose gap is 2.93 eV with the supercell's settings. Unless it is said below, a deep level stays put while those edges move, so its depth changes by that edge's shift.", "The defect's levels aren't settled, since at a charge of +1 the whole cell rearranged. Started from the same rearrangement, the perfect supercell gains nothing that matters in PBEsol, so the rearrangement is the defect's own, and reaches too far for this cell.", "The study goes on without counting those runs of the defect, so none of the numbers below is settled. That leaves no calculated state at a charge of +1, though one there may be stable. It may lie far lower, so any formation energy below may be far too high, and any charge beyond those that were calculated is a guess. As the Fermi level rises through the gap, the defect's charge goes from 0 to −1, then −2, then −3. (0/−1) isn't settled: at a charge of 0, its hole might trap itself in so polar a crystal, and no distortion that would trap it was calculated. (−1/−2) isn't settled: it comes out 0.51 eV above the valence-band top and 3.24 eV below the conduction-band bottom, but would move towards the trapped hole's level by as much as that one is too deep. The crossing (−1/−3) doesn't depend on that, and lies 0.73 eV above the valence-band top. (−2/−3) lies 0.95 eV above the valence-band top and 2.80 eV below the conduction-band bottom: its hole traps itself on a pair of Se that were 3.70 Å apart. That comes from the closed shell's own orbital, counted from the band edge, which avoids the self-interaction that spreads such a carrier. This level moves with that edge, so HSE06's shift is no part of its depth. It isn't known whether the defect can turn positive.", "At a charge of −3, its 6 nearest O (at first 2.52 to 2.57 Å away) move about 0.15 Å outwards. At a charge of −1, one Se atom nearby moves 1.0 Å, and then has 1 Se at 2.40 Å, while 2 other Se atoms move 0.5 to 0.6 Å away from the site. At a charge of −2 the defect has the trapped hole. It is shared by two Se, which close from 3.70 to 3.15 Å and hold 40% and 35% of its orbital.", "Formation energy, not settled: −1.55 eV with the Fermi level in mid-gap (2.60 eV or less at the valence-band top and −7.18 eV at the conduction-band bottom), under the conditions of growth that favour the defect most, with a chemical potential, counted from the element at 0 K, of −6.41 eV for La, in equilibrium with elemental Se, solid La₂Si₂O₇ from the Materials Project and solid La₄O₄Se₃ from the Materials Project. Under the conditions that favour it least, it costs 4.15 eV more. Where the energy is below zero, the defect would form until it had moved the Fermi level.", "At a charge of −2 the defect can capture an electron from the conduction-band bottom, which frees 2.80 eV. Its luminescence isn't settled, since its levels aren't, so these numbers are only for information. The atoms then move, by 6.7 amu^½ Å in mass-weighted distance, and give 0.82 eV to phonons, so the emission peaks at 1.98 eV. Of that relaxation, 0.19 eV is the correction for the cell's size, mostly for the ions' polarisation beyond it. The motion and its forces are only those within the cell. By the forces that set off that motion, the phonons' mean energy is 27 meV, and so the Huang–Rhys factor is 31. That makes the band 0.35 eV wide at half its height in the cold, and 0.51 eV at 300 K. The two states' parabolas cross 1.2 eV up, which is the classical barrier to capture without light. Any error in HSE06's gap passes into these energies.", "At a charge of +1 and −1 at least one starting structure didn't settle, or rearranged the whole cell, and is left out. At a charge of −1 or above, the vacancy's holes can bond the anions around it in many ways. So further starting structures brought those anions together, or moved one towards the empty site. The most promising new structures, if any, were also relaxed in r²SCAN, and count where it finds them clearly lower. A still lower one isn't ruled out. Much of the conduction-band bottom lies on La, whose 4f levels r²SCAN misplaces, so the defect's levels are less sure than usual.", "These further numbers aren't settled. A state at a charge of 0 isn't counted, since this method can't put a further, loosely held hole on the same footing as the trapped first one. A state at a charge of +1 isn't counted, since the whole cell rearranged. If they are counted, then by r²SCAN's own states, at +1, 0, −1, −2 and −3, without the trapped one, (0/−1) lies 0.17 eV above the valence-band top, and the uncounted state at a charge of +1 misses being stable by 0.97 eV."], "on_the_method": {"known_error": "This sort of defect wasn't checked systematically, but donors' levels deeper than 0.1 eV were 0.4 eV from measured ones on average, and anion vacancies' 0.6 eV; formation energies were 0.5 eV off for Schottky and Frenkel pairs, nearly all in halides, and a like calculation of neutral oxygen vacancies was 0.8 eV off."}}, "run_times": {"this_property": ["Our DFT code, r²SCAN single point (32 atoms, 16 k-points): 63 s on 4 vCPUs (AMD EPYC 7R43).", "Our DFT code, HSE06 single point (32 atoms, 16 k-points): 3.7 min on 16 vCPUs (Intel Xeon).", "Our DFT code, r²SCAN single point with band energies (32 atoms, 54 k-points, bands at 4 k-points): 17 s on 16 vCPUs (Intel Xeon).", "Our DFT code, r²SCAN DFPT Γ-point phonons, permittivity and Born charges with their ground state (32 atoms, 36 k-points, further k-points of its own for the field's response): 3.6 min on 16 vCPUs (AMD EPYC).", "pydefect, finite-size charge corrections, 46 runs: 2 to 7 s each on 4 vCPUs (AMD EPYC), summing to 2.0 min.", "Its runs, timed or not, include those on the perfect crystal, and any on an element, but not those behind its hull of competing phases."]}}